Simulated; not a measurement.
{"formula": "Fr2MgH4", "space_group": "I4/mmm", "property": "electric field gradients and quadrupole couplings", "method": {"name": "r²SCAN", "program": "dft", "known_error": "In our tests on 74 crystals, 83 quadrupole couplings of various elements lay typically 10% from the measured ones, and within 25% four times in five, though small ones can be far off."}, "notes": ["The gradients are for atoms at rest. Vzz is the tensor's principal value of largest size. A coupling is the size of eQVzz/h, for the isotope's tabulated quadrupole moment Q (Stone, IAEA, INDC(NDS)-0833, 2021). A site's number counts its element's sites in the structure's order.", "We haven't compared a gradient at Fr with measurement, so the known error doesn't cover it.", "Our tests had no ²H.", "The values leave out spin–orbit coupling.", "The remaining notes are on the crystal's structure and ground state.", "Nearly all the compounds of Fr from which the hull is built are copies of like elements' compounds, so a missing competing phase is likelier than usual.", "The gap in r²SCAN is typically 20 to 30% too narrow, by our tests."], "caution": "The crystal's structure or ground state is in some doubt; see the notes after the results.", "values": {"sites": {"Fr": {"Vzz_1e21_V_per_m2": 6.64, "asymmetry": 0.0}, "Mg": {"Vzz_1e21_V_per_m2": -2.47, "asymmetry": 0.0, "Vzz_axis": "along c (towards a neighbouring H)", "isotope": "25Mg", "quadrupole_coupling_size_MHz": 11.9, "highest_NQR_line_MHz": 3.56}, "H1": {"Vzz_1e21_V_per_m2": 0.28, "asymmetry": 0.0, "isotope": "2H", "quadrupole_coupling_size_MHz": 0.019, "highest_NQR_line_MHz": 0.014}, "H2": {"Vzz_1e21_V_per_m2": 0.3, "asymmetry": 0.0, "isotope": "2H", "quadrupole_coupling_size_MHz": 0.021, "highest_NQR_line_MHz": 0.016}}}, "structure": {"cell": {"a": 4.348, "c": 15.251}, "sites": [["Fr", "4e", 0, 0, 0.3526], ["Mg", "2a", 0, 0, 0], ["H", "4c", 0, 0.5, 0], ["H", "4e", 0, 0, 0.1261]], "relaxed_in": "r²SCAN", "starting_structure": "a guess, made by putting other elements into another crystal's structure, with its cell estimated from like compounds, by learned potentials and a fit to DFT's volumes"}, "ground_state": {"method": "r²SCAN", "program": "dft", "energy_above_hull_meV_per_atom": 15, "magnetic_order": "none"}, "notes_on_the_results": {"notes": ["The remaining notes are on the crystal's structure and ground state.", "Another structure of this formula, one built by analogy with a form of Cs₂MgH₄, in space group Pnma, lies 12 meV per atom below the crystal."]}, "run_times": {"this_property": ["r²SCAN single point with electric field gradients (7 atoms, 288 k-points): 11 s on 4 vCPUs (Intel Xeon)."]}}